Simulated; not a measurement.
{"formula": "K3Ge(OH)S3·H2O", "space_group": "P-1", "property": "point defect", "of": {"defect": "Al on Ge's site"}, "method": {"name": "HSE06 supercell at one k-point, with the atoms held where r²SCAN left them after a search in PBEsol, and corrected for its size", "program": "VASP 6.6.1, with our DFT code for the band gap and the permittivities, and pydefect 0.10.1 for the correction", "known_error": "Only two deep acceptors' levels were checked, which were 0.06 and 0.13 eV deeper than measured; it binds localised holes less deeply than our study in r²SCAN, by up to 2 eV in the widest gaps."}, "notes": ["Charges from +1 to −1 were calculated, in a supercell of 72 atoms whose images lie 11.6 Å apart. There, at one mean-value k-point, away from Γ, VASP relaxed eight defect structures with PBEsol, and then, with r²SCAN, the best at each charge that the defect held. A relaxation stops, often at its first step in the second functional, once it is predicted to gain under 4 meV more in the first or 8 meV in the second, and that gain is counted. One that runs out of steps may have up to 50 meV left. The size correction (after Kumagai and Oba) uses a static permittivity of 6.3 to 11.6 by axis.", "Only the nearest neighbours are listed, so longer bonds may be left out.", "The remaining notes are on the crystal's structure and ground state.", "The gap in r²SCAN is typically 20 to 30% too narrow, by our tests."], "caution": "Some of these results are doubtful; see the notes after them.", "values": {"host_band_gap_eV": 4.28, "stable_charges": [0, -1], "further_charges_may_be_stable": true, "transition_levels": [{"charges": "0/-1", "above_valence_band_eV": 1.06, "below_conduction_band_eV": 3.21}]}, "structure": {"cell": {"a": 6.683, "b": 7.471, "c": 10.013, "alpha": 87.54, "beta": 82.14, "gamma": 69.63}, "sites": [["K", "2i", 0.1111, 0.3785, 0.2272], ["K", "2i", 0.2524, 0.7367, 0.4432], ["K", "2i", 0.2597, 0.8573, 0.0594], ["Ge", "2i", 0.3062, 0.1111, 0.7253], ["O", "2i", 0.3997, 0.0032, 0.2915], ["O", "2i", 0.4577, 0.5071, 0.2101], ["H", "2i", 0.3556, 0.0796, 0.3751], ["H", "2i", 0.4365, 0.4328, 0.8279], ["H", "2i", 0.4462, 0.6199, 0.7652], ["S", "2i", 0.1645, 0.8863, 0.7432], ["S", "2i", 0.2293, 0.2967, 0.5506], ["S", "2i", 0.2292, 0.271, 0.9148]], "relaxed_in": "r²SCAN", "starting_structure": "a calculated one from the Materials Project"}, "ground_state": {"method": "r²SCAN", "program": "our DFT code", "energy_above_hull_meV_per_atom": 0, "magnetic_order": "none"}, "notes_on_the_results": {"notes": ["VASP then ran HSE06 on two of the defect's structures and on the perfect cell, with the atoms held. Those are the states that were stable in r²SCAN or might become so, and the hybrid hasn't tested any other charge. The valence-band top is the perfect cell's highest level, moved by r²SCAN's step from its k-point to the true top, and the gap of 4.3 eV is HSE06's by our DFT code.", "As the Fermi level rises through the gap, the defect's charge goes from 0 to −1. (0/−1) lies 1.06 eV above the valence-band top and 3.21 eV below the conduction-band bottom. No positive state was found to be stable in the gap (but no starting structure put a second hole into the first one's distortion).", "Counting from the valence-band top, the study from r²SCAN's energies, in the same gap, has (0/−1) at 1.75 eV. That study's energy at a charge of 0 isn't plain r²SCAN's, whose self-interaction tends to spread a carrier. The trapped hole's energy is taken from its orbital, as calculated in the same structure without that carrier.", "At a charge of −1, it has 1 O at 1.80 Å and 3 S at 2.25 Å, where Ge had 1 O at 1.84 Å and 3 S at 2.19 Å. At a charge of 0, with one unpaired electron and 92% of the atoms' spin on two S, it has 1 O at 1.77 Å and 3 S at 2.18 to 2.25 Å, where Ge had 1 O at 1.84 Å and 3 S at 2.19 Å, and lies 0.3 Å off the site.", "With self-interaction taken out, the study in r²SCAN traps a hole 1.75 eV from the valence-band top, at a charge of 0. Methods can differ by half an eV or more on such a carrier, even on one structure.", "HSE06 often makes so wide a gap too narrow, by a few tenths of an eV or, in the widest, by over 2 eV, so levels may lie further from one edge or both than is given, and one just inside the true gap may be missed."]}, "run_times": {"this_property": ["Our DFT code, r²SCAN single point (24 atoms, 24 k-points): 13 s on 4 vCPUs (Intel Xeon).", "Our DFT code, HSE06 single point (24 atoms, 12 k-points): 52 s on 16 vCPUs (AMD EPYC).", "Our DFT code, r²SCAN single point with band energies (24 atoms, 48 k-points, bands at 4 k-points): 10 s on 16 vCPUs (Intel Xeon).", "Our DFT code, r²SCAN DFPT Γ-point phonons, permittivity and Born charges with their ground state (24 atoms, 24 k-points, further k-points of its own for the field's response): 80 s on 16 vCPUs (Intel Xeon).", "pydefect, finite-size charge corrections, 17 runs: 2 to 4 s each on 4 vCPUs (AMD EPYC), summing to 49 s.", "Its runs, timed or not, include those on the perfect crystal, and the semilocal search for the defect's structures."]}}